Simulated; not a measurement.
{"formula": "FePd", "space_group": "Pmma", "property": "magnetic ground state among collinear orders", "method": {"name": "r²SCAN", "program": "dft", "known_error": "On metals of V to Ni other than oxides and halides in our tests, it told rightly whether a magnet has a net moment or is an antiferromagnet in 82 of 96, made strong magnets' net moments 14% too large on average, and gave moments to 13 of 22 that have no magnetic order. Its competing phases and elements may have used one too. Put on one zero, their energies agreed within 0.13 meV per atom in nine of ten, but about one magnetic run in fifty ended in another state."}, "notes": ["The moments are spins alone, and a site's is that within a sphere whose radius is about 0.4 of its atom's shortest bond.", "Moments that are too large can reverse the polarisation's sign, as they do in iron.", "r²SCAN puts the magnetic metals Cr, Fe and Co too low in energy beside many of their compounds, so one that has been made can seem unstable, most of all where that element is among its competing phases.", "In our tests r²SCAN made most magnetic metals' net moments too large, a few by over half. A weak moment can be several times too large, and even a large one may not be real."], "caution": "Some of these results are doubtful; see the notes after them.", "values": {"magnetic_order": "ferromagnetic", "kind_of_order_is_decided_in_this_method": true, "net_moment_μB_per_formula_unit": 3.53, "magnetisation_T": 1.49, "site_moments_μB": {"Fe": 3.31, "Pd": 0.37}, "spin_polarisation_at_fermi_level_percent": -60, "list_of_orders": [{"order": "parallel spins", "energy_meV_per_magnetic_atom": 0}, {"order": "spins opposed in none of the Fe–Fe pairs at 2.69 Å, all at 2.81 Å, none at 3.65 Å and all at 4.61 Å", "energy_meV_per_magnetic_atom": 66}, {"order": "spins opposed in half of the Fe–Fe pairs at 2.69 Å, none at 2.81 Å, none at 3.65 Å and none at 4.61 Å", "energy_meV_per_magnetic_atom": 89}, {"order": "spins opposed in none of the Fe–Fe pairs at 2.69 Å, none at 2.81 Å, all at 3.65 Å and all at 4.61 Å", "energy_meV_per_magnetic_atom": 92}, {"order": "spins opposed in all of the Fe–Fe pairs at 2.69 Å, all at 2.81 Å, all at 3.65 Å and none at 4.61 Å", "energy_meV_per_magnetic_atom": 148}]}, "measured": ["Measured on FePd (CuAu type, P4/mmm): ordered moment 2.9 μB (for Fe, ordered state).", "Measured on FePd (CuAu (L1_0) type, ordered, P4/mmm): ordered moment 0.3 μB (for Pd, extrapolated to 0 K, neutron diffraction and magnetization).", "Measured on FePd (CuAuI type, P4/mmm): ordered moment 2.85 μB (for Fe).", "Measured on PdFe (P4/mmm): ordered moment 0.3 μB (for Pd, neutron diffraction).", "Measured on PdFe (P4/mmm): ordered moment 2.9 μB (for Fe, neutron diffraction).", "Measured on FePd (CuAu type, P4/mmm): ordered moment 0.3 μB (for Pd, ordered state).", "Measured on FePd (P4/mmm): saturation magnetisation 1.382 T.", "Measured on FePd (L1_0, P4/mmm): saturation magnetisation 1.382 T (298 K).", "Measured on FePd (L1_0, P4/mmm): saturation magnetisation 1.38 T.", "Measured on Fe0.5Pd0.5 (alloy, Fm-3m): saturation moment per atom 1.586 μB.", "Measured on FePd (alloy, Fm-3m): saturation moment per atom 1.685 μB (magnetic induction)."], "structure": {"cell": {"a": 4.454, "b": 2.684, "c": 4.614}, "sites": [["Fe", "2e", 0.25, 0, 0.1856], ["Pd", "2f", 0.25, 0.5, 0.6884]], "relaxed_in": "r²SCAN", "starting_structure": "a calculated one from the Alexandria database"}, "ground_state": {"method": "r²SCAN", "program": "dft", "energy_above_hull_meV_per_atom": 44}, "notes_on_the_results": {"notes": ["By their coarse meshes of k-points, the list's energies can be several meV off.", "The polarisation is averaged over about 0.1 eV, and is negative since it favours the minority spin.", "Another structure of this formula, one from the Materials Project in space group P4/mmm, lies 37 meV per atom below the crystal.", "This is the lowest state found from 15 collinear starts. The list's distances and energies, per Fe, are from rougher runs with fewer k-points, on the structure relaxed from parallel spins. With the two compared states relaxed and with the full k-points, the best other state of short period lies 62 meV per Fe higher. An order that turns over less often, as with two layers up and two down, lies closer to parallel spins, at +39 meV per Fe with the full k-points, but isn't counted as the best other state. The list leaves out further states, from +102 up."]}}